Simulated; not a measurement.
{"formula": "Sc5CP2", "space_group": "Pbam", "property": "surface energy and work function", "of": {"face": "(1 1 0)", "terminations": ["P, with 2 Sc at 0.54 Å beneath it as cut", "Sc, with ScP at 0.48 Å beneath it as cut"]}, "method": {"name": "r²SCAN on a slab", "program": "dft", "known_error": "In our r²SCAN tests, work functions were 0.2 eV too low on average and up to 0.7 (37 faces of 16 crystals), and five elements' mean surface energies within 21% of measurement; compounds' are untested."}, "notes": ["The surface stress is rough: in our test on one face of a metal, it went from 0.8 to 1.9 N/m with the mesh and the thickness.", "The cut breaks 25.9 Sc–Sc (3.01 to 3.39 Å) and 23.7 Sc–P (2.64 to 3.10 Å) bonds per nm², for the two new faces together.", "The slab's two sides differ, so its energy and stress are their means, and any pair of numbers is in the order of the terminations.", "The slab is bare and stoichiometric. A learned potential (PET-OMat) chose its cut and starting positions, from which r²SCAN relaxed it, with its middle held. A reconstruction may have been missed, and no other thickness was tried."], "structure": {"cell": {"a": 7.172, "b": 10.354, "c": 3.682}, "sites": [["Sc", "2a", 0, 0, 0], ["Sc", "4g", 0.1299, 0.3049, 0], ["Sc", "4h", 0.1816, 0.5634, 0.5], ["C", "2c", 0, 0.5, 0], ["P", "4h", 0.0833, 0.826, 0.5]], "relaxed_in": "r²SCAN", "starting_structure": "a calculated one from the Alexandria database", "slab": {"atoms": 32, "thickness_A": 11.8, "surface_cell": {"a": 3.68, "b": 12.6, "gamma": 90.0}}}, "values": {"mean_surface_energy_J_per_m2": 1.25, "work_function_eV": [3.17, 3.11], "mean_tensile_surface_stress_averaged_over_directions_N_per_m": 1.5, "outer_atoms_move_out_from_slab_middle_A": [{"P": -0.26}, {"Sc": -0.15}]}, "ground_state": {"method": "r²SCAN", "program": "dft", "energy_above_hull_meV_per_atom": 24, "magnetic_order": "none"}, "run_times": {"this_property": ["The learned potential PET-OMat, first guess at the structure, which DFT may not use (16 atoms): 7 s on 4 vCPUs (AMD EPYC).", "The learned potential PET-OMat, screening and relaxations of candidate slabs, 3 runs (at most 112 atoms): from 31 s (1 face) to 4.4 min (14 faces) on 16 vCPUs (AMD EPYC), summing to 6.2 min.", "r²SCAN relaxation in a fixed cell, 3 runs (cell with vacuum): from 29 s (16 atoms, 60 k-points, 8 steps) to 2.6 min (32 atoms, 40 k-points, 6 steps) on 16 vCPUs (Intel Xeon), summing to 4.2 min.", "r²SCAN single point, 6 runs: from 21 s (16 atoms, 840 k-points) to 2.1 min (32 atoms, 90 k-points, cell with vacuum) on 16 vCPUs, summing to 4.2 min.", "Together these used 3.9 vCPU-hours.", "These runs were for 3 cuts of its faces together."]}}